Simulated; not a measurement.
{"property": "how strain changes a point defect's energies", "host": "zinc-blende CdTe", "formula": "CdTe", "defect": "In on a site of Cd paired with a vacancy of Cd", "symbol": "In_Cd–v_Cd", "method": "Plane-wave PAW DFT, in a supercell of 256 sites with one k-point away from Γ, Gaussian smearing of 0.01 eV and no symmetry, at 0 K and without vibrations, dispersion or spin–orbit coupling. Each charge starts from its own lowest site, structure and spin, which a search of many sites, rebonded shapes and random moves had found in r²SCAN and HSE06, without strain and with an older build. Other low shapes or spins were tried again here, and any that came lower was taken. HSE06 relaxed the atoms to 0.005 eV/Å without strain, and to 0.01 at each strain of the series. DD-r²SCAN and r²SCAN each moved the atoms again, without strain. Each method has its own lattice and elastic constants, and its cutoff's middle is 390 eV in HSE06, 450 eV in DD-r²SCAN and 450 eV in r²SCAN. DD-r²SCAN is a dielectric-dependent global hybrid on r²SCAN, whose 13.3% of exact exchange is the inverse of r²SCAN's optical permittivity. Each relaxed cell was searched for lower electronic states. A strained one starts from the unstrained structure and magnetic order, so another form may come lower under strain. Dipoles come from the stress less the perfect supercell's, averaged over the defect's own symmetry. Charged formation energies have Kumagai and Oba's correction, with r²SCAN's static permittivity and its slope in the strain. Their dipoles take the band edge's own slope, in place of the program's estimated offset.", "known_error": "Against measurements, and as a share of their mean size, HSE06 missed the volumes of 12 dopants in Si, Ge, GaAs and diamond by 20% on average, the pressure shifts of 16 levels in Si, Ge, GaAs and InP by 19%, and the traceless dipoles of 6 defects in Si and diamond by 26%, with every clear sign right. Most of those levels' shifts are largely the band's own. No other host was checked, and so no oxide or nitride.", "definitions": "Strain and stress are positive in tension. The conventional cell's a lies along x and its b in the plane of x and y, and tensors are listed as xx, yy, zz, yz, xz and xy. The elastic dipole is minus the formation energy's slope in the strain, with the atoms' chemical potentials fixed. The relaxation volume is that energy's slope in the pressure, where 1 Å³ is 6.24 meV/GPa. It's the crystal's change of volume at a fixed number of sites. An atom's listed neighbours are only its nearest, and may leave out bonds that are over about a tenth longer. So these volumes and the series leave out the new site that a vacancy's atom may take elsewhere, which its formation volume and enthalpy would include. A charged defect's values depend on where its electrons go, and have the Fermi level tied to the valence band's top unless they name the conduction band. Where a strain splits either edge, dipoles and slopes take its mean, while the series takes the highest valence state and the lowest conduction one. Under biaxial strain the crystal is a film on the named plane with a free face, and under uniaxial stress a bar along the named direction with free sides, both by linear elasticity. Slopes are for the printed orientation under each equivalent plane or direction. The series takes at each sign the one that lowers the energy most, as if the defect could turn. Each charge is oriented and turned by itself, so the difference of two charges' printed slopes needn't be a level's.", "notes": [], "host_crystal": {"space_group": "F-43m", "a_b_c_Å": {"HSE06": [6.564, 6.564, 6.564], "DD-r²SCAN": [6.542, 6.542, 6.542], "r²SCAN": [6.557, 6.557, 6.557]}, "volume_per_atom_Å3": {"HSE06": 35.35, "DD-r²SCAN": 34.99, "r²SCAN": 35.25}, "bulk_modulus_GPa": {"HSE06": 40, "DD-r²SCAN": 42, "r²SCAN": 40}, "elastic_constants_in_HSE06_GPa": {"C11": 52, "C12": 33, "C44": 20}, "band_gap_eV": {"HSE06": 1.5, "DD-r²SCAN": 1.83, "r²SCAN": 1.17}, "gap_under_pressure_meV_per_GPa": {"HSE06": 86.0, "DD-r²SCAN": 83.7, "r²SCAN": 79.7}, "dipole_to_add_per_unit_charge_for_the_conduction_band_in_HSE06_eV": [3.4, 3.4, 3.4, 0.0, 0.0, 0.0]}, "states": [{"charge": 1, "net_spin_μB": 0, "structure_in_HSE06": {"point_group_within_0.04_Å": "m", "in_words": "One In has 4 Te at 2.77 to 2.85 Å, and lies on a site of Cd, which in the perfect crystal has 4 neighbours at a mean 2.84 Å. A site of Cd, which in the perfect crystal has 4 neighbours at a mean 2.84 Å, is empty, with 2 Te at 2.21 Å and 2 Te at 2.60 to 2.66 Å from its middle. The host's other largest moves are Te by 0.94 Å, Te by 0.93 Å, Cd by 0.64 Å and Cd by 0.64 Å.", "nearest_atoms_Å": ["In -0.05 -1.62 -1.62", "Te 1.77 2.61 0.65", "Te 1.77 0.65 2.61", "Te -1.47 3.10 3.10", "Te -1.46 0.07 0.07", "Te -1.59 -3.30 -3.30", "Te 1.69 -0.03 -3.22", "Te 1.69 -3.22 -0.03", "Cd -0.37 5.25 -1.99", "Cd -0.37 -1.99 5.25"]}, "Bader_charges_and_volumes_in_HSE06": "In +0.87 e and 25.1 Å³; the perfect host's Cd +0.63 e and 24.9 Å³; the perfect host's Te -0.63 e and 45.7 Å³", "elastic_dipole_eV": {"HSE06": [2.1, -1.0, -1.0, 1.7, 0.0, 0.0], "DD-r²SCAN": [1.6, -1.5, -1.5, 2.0, 0.0, 0.0], "r²SCAN": [1.4, -1.7, -1.7, 2.0, 0.0, 0.0]}, "relaxation_volume_Å3": {"HSE06": 0.2, "DD-r²SCAN": -1.8, "r²SCAN": -2.6}, "relaxation_volume_with_the_Fermi_level_at_the_conduction_band_Å3": {"HSE06": 14.0, "DD-r²SCAN": 11.6, "r²SCAN": 10.2}, "slopes_of_the_formation_energy": {"meV_per_%_of_biaxial_strain": {"(0 0 1), (0 1 0)": {"HSE06": -24, "DD-r²SCAN": -22, "r²SCAN": -20}, "(1 0 0)": {"HSE06": 46, "DD-r²SCAN": 53, "r²SCAN": 53}}, "meV_per_%_of_strain_under_uniaxial_stress": {"[1 1 0], [1 -1 0], [1 0 -1], [1 0 1]": {"HSE06": -12, "DD-r²SCAN": -11, "r²SCAN": -10}, "[0 1 1]": {"HSE06": 6, "DD-r²SCAN": 6, "r²SCAN": 7}, "[0 1 -1]": {"HSE06": 40, "DD-r²SCAN": 47, "r²SCAN": 47}}}}, {"charge": -1, "net_spin_μB": 0, "structure_in_HSE06": {"point_group_within_0.04_Å": "m", "in_words": "One In has 4 Te at 2.77 to 2.85 Å, and lies on a site of Cd, which in the perfect crystal has 4 neighbours at a mean 2.84 Å. A site of Cd, which in the perfect crystal has 4 neighbours at a mean 2.84 Å, is empty, with 4 Te at 2.56 to 2.63 Å from its middle.", "nearest_atoms_Å": ["In 0.04 -1.61 1.61", "Te -1.51 3.11 -0.14", "Te -1.51 0.14 -3.10", "Te 1.46 3.10 -3.09", "Te 1.44 0.07 -0.07", "Te -1.67 -3.26 0.04", "Te 1.59 -3.30 3.30", "Te -1.67 -0.04 3.26"]}, "Bader_charges_and_volumes_in_HSE06": "In +0.87 e and 25.1 Å³", "elastic_dipole_eV": {"HSE06": [-6.7, -6.5, -6.5, -0.2, 0.0, 0.0], "DD-r²SCAN": [-7.2, -7.1, -7.1, -0.2, 0.0, 0.0], "r²SCAN": [-7.2, -7.0, -7.0, -0.2, 0.0, 0.0]}, "relaxation_volume_Å3": {"HSE06": -26.7, "DD-r²SCAN": -27.3, "r²SCAN": -28.2}, "relaxation_volume_with_the_Fermi_level_at_the_conduction_band_Å3": {"HSE06": -40.5, "DD-r²SCAN": -40.7, "r²SCAN": -40.9}, "slopes_of_the_formation_energy": {"meV_per_%_of_biaxial_strain": {"(0 0 1), (0 1 0)": {"HSE06": 48, "DD-r²SCAN": 48, "r²SCAN": 48}, "(1 0 0)": {"HSE06": 43, "DD-r²SCAN": 44, "r²SCAN": 44}}, "meV_per_%_of_strain_under_uniaxial_stress": {"[1 1 0], [1 -1 0], [1 0 -1], [0 1 1], [1 0 1]": {"HSE06": 24, "DD-r²SCAN": 24, "r²SCAN": 24}, "[0 1 -1]": {"HSE06": 19, "DD-r²SCAN": 20, "r²SCAN": 20}}}}], "levels": [{"transition": "(+1/-1)", "above_the_valence_band_eV": {"HSE06": 0.34, "DD-r²SCAN": 0.34, "r²SCAN": 0.01}, "growth_of_its_distance_from_the_valence_band_meV_per_GPa": {"HSE06": -84, "DD-r²SCAN": -79, "r²SCAN": -80}, "growth_of_its_distance_from_the_conduction_band_meV_per_GPa": {"HSE06": 170, "DD-r²SCAN": 163, "r²SCAN": 159}}], "agreement_of_the_methods": "Each of the defect's volumes and slopes has 3 methods. Of the 14 that aren't close to zero, they differ on the sign of 1 (the volume of the charge +1), and their range is a median 6% of the largest size. They agree on the order of the charges' volumes.", "series_in_HSE06": {"hydrostatic_pressure": {"volume_change_%": [-1.5, 0.0, 1.5], "pressure_GPa": [0.61, 0.0, -0.57], "band_gap_eV": [1.552, 1.501, 1.45], "charge_+1": {"change_in_formation_energy_meV": [-8, 0, -11], "the_same_at_the_conduction_band_meV": [43, 0, -61], "mean_distance_from_In_to_its_4_nearest_Te_Å": [2.815, 2.825, 2.836], "mean_distance_from_an_empty_site_of_Cd_to_its_neighbours_Å": [2.375, 2.419, 2.464]}, "charge_-1": {"change_in_formation_energy_meV": [-110, 0, 90], "mean_distance_from_In_to_its_4_nearest_Te_Å": [2.817, 2.827, 2.837], "mean_distance_from_an_empty_site_of_Cd_to_its_neighbours_Å": [2.528, 2.584, 2.64]}, "(+1/-1)_above_the_valence_band_eV": [0.288, 0.339, 0.39]}, "biaxial_strain_on_(0 0 1)_unless_another_is_named": {"strain_%": [-2.0, -1.0, 0.0, 1.0, 2.0], "stress_GPa": [-0.88, -0.43, 0.0, 0.41, 0.79], "volume_change_per_unit_strain": 0.7, "band_gap_eV": [1.487, 1.497, 1.501, 1.427, 1.356], "rise_of_the_valence_top_beyond_its_mean_slope_meV": [56, 27, 0, 48, 92], "what_spin–orbit_coupling_would_add_to_that_rise_meV": [2, 1, 0, -23, -43], "charge_+1": {"plane": ["(1 0 0)", "(1 0 0)", null, "(0 0 1)", "(0 0 1)"], "change_in_formation_energy_meV": [-61, -25, 0, 20, 26], "the_same_at_the_conduction_band_meV": [-75, -29, 0, -54, -119], "mean_distance_from_In_to_its_4_nearest_Te_Å": [2.82, 2.823, 2.825, 2.831, 2.837], "mean_distance_from_an_empty_site_of_Cd_to_its_neighbours_Å": [2.401, 2.409, 2.419, 2.448, 2.477]}, "charge_-1": {"plane": ["(0 0 1)", "(0 0 1)", null, "(1 0 0)", "(1 0 0)"], "change_in_formation_energy_meV": [-167, -79, 0, -9, -23], "mean_distance_from_In_to_its_4_nearest_Te_Å": [2.816, 2.821, 2.827, 2.831, 2.834], "mean_distance_from_an_empty_site_of_Cd_to_its_neighbours_Å": [2.54, 2.563, 2.584, 2.613, 2.644]}, "(+1/-1)_above_the_valence_band_eV": [0.286, 0.313, 0.339, 0.325, 0.315]}, "uniaxial_stress_along_[1 1 0]_unless_another_is_named": {"strain_%": [-1.0, 0.0, 1.0], "stress_GPa": [-0.42, 0.0, 0.41], "volume_change_per_unit_strain": 0.35, "band_gap_eV": [1.472, 1.501, 1.464], "rise_of_the_valence_top_beyond_its_mean_slope_meV": [40, 0, 24], "what_spin–orbit_coupling_would_add_to_that_rise_meV": [-18, 0, -5], "charge_+1": {"direction": ["[0 1 -1]", null, "[1 1 0]"], "change_in_formation_energy_meV": [-4, 0, 9], "the_same_at_the_conduction_band_meV": [-32, 0, -27], "mean_distance_from_In_to_its_4_nearest_Te_Å": [2.823, 2.825, 2.828], "mean_distance_from_an_empty_site_of_Cd_to_its_neighbours_Å": [2.422, 2.419, 2.433]}, "charge_-1": {"direction": ["[1 1 0]", null, "[0 1 -1]"], "change_in_formation_energy_meV": [-65, 0, -7], "mean_distance_from_In_to_its_4_nearest_Te_Å": [2.824, 2.827, 2.828], "mean_distance_from_an_empty_site_of_Cd_to_its_neighbours_Å": [2.573, 2.584, 2.602]}, "(+1/-1)_above_the_valence_band_eV": [0.309, 0.339, 0.332]}}, "run_times": ["r²SCAN relaxation and search for lower states of the perfect supercell, in the DFT code (256 atoms): 874 s on 32 vCPUs (Intel Xeon).", "r²SCAN relaxation, in the DFT code, 2 runs (255 atoms): 378 to 606 s each on 32 vCPUs (AMD EPYC 9755).", "HSE06 relaxation and search for lower states of the perfect supercell, in the DFT code (256 atoms): 171 s on one H100.", "HSE06 relaxation and search for lower states, in the DFT code, 2 runs (255 atoms): 176 to 190 s each on one H100.", "HSE06 relaxations and searches for lower states under strain of the perfect supercell, in the DFT code, 5 runs (256 atoms): 313 to 651 s each on one H100.", "HSE06 relaxations and searches for lower states under strain, in the DFT code, 2 runs (255 atoms): 1,312 to 1,316 s each on one H100.", "DD-r²SCAN relaxation and search for lower states of the perfect supercell, in the DFT code (256 atoms): 246 s on one H100.", "DD-r²SCAN relaxation and search for lower states, in the DFT code, 2 runs (255 atoms): 274 to 282 s each on one H100.", "r²SCAN relaxation and search for lower states, in the DFT code, 2 runs (255 atoms): 732 to 788 s each on 32 vCPUs (AMD EPYC 9755)."]}